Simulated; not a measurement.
{"formula": "La6Ni2N", "space_group": "P2_1/c", "property": "Bader charges", "method": {"name": "r²SCAN, with Bader's analysis of the density", "program": "our DFT code", "known_error": "In our tests on over 100 crystals, our DFT code's and VASP's mean charges of an element differed by 0.01 e in the median, and by about 0.3 e at most, in perchlorates, where our DFT code's match a calculation with all the electrons."}, "notes": ["Sites are numbered by element in the order of the structure's list, and are given only where an element's atoms differ by 0.05 e or more.", "A Bader charge is not an oxidation state: in a salt it's usually smaller, and in an alloy it also counts how the atoms share the space.", "Our own script averages the atoms' charges, and gives any maximum of the density on a bond between two like atoms of a non-metal or metalloid to those atoms."], "caution": "Some of these results are doubtful; see the notes after them.", "values": {"mean_charges_e": null}, "structure": {"cell": {"a": 6.724, "b": 7.109, "c": 12.195, "beta": 123.36}, "sites": [["La", "4e", 0.1034, 0.1814, 0.434], ["La", "4e", 0.251, 0.6662, 0.4351], ["La", "4e", 0.363, 0.0508, 0.2362], ["Ni", "4e", 0.2103, 0.1036, 0.7584], ["N", "2a", 0, 0, 0]], "relaxed_in": "r²SCAN", "starting_structure": "a calculated one from the Alexandria database"}, "ground_state": {"method": "r²SCAN", "program": "our DFT code", "energy_above_hull_meV_per_atom": 15, "magnetic_order": "ferromagnetic", "kind_of_order_is_decided_in_this_method": false}, "notes_on_the_results": {"notes": ["A run for this analysis departs from the ground state's: a moment differs by 0.59 μB. So one of the two isn't converged, or they are in different states. For that reason its figures, which follow, don't count as the crystal's values.", "Bader charges, in e, as each element's mean: La +0.89, Ni −1.73 and N −1.79.", "The density has maxima away from the nuclei, whose 0.13 electrons per formula unit belong to no atom.", "Where an element's atoms differ, their charges by site are: La1 +0.82, La2 +0.95 and La3 +0.91.", "The atoms' regions have mean volumes, in Å³, of: La 28.7, Ni 27.5 and N 14.9.", "The remaining notes are on the crystal's structure and ground state.", "The magnetic order is undecided, since the lowest states are too close to rank with confidence. DFT often gives a metal weak moments that the real one lacks, so this one's may not be real."]}, "run_times": {"this_property": ["Our DFT code, r²SCAN single point with Bader charges (18 atoms, 200 k-points, spin-polarised): 15 min on 32 vCPUs (AMD EPYC)."]}}